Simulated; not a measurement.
{"formula": "Ca2MnSi2", "space_group": "C2/m", "property": "plasma frequency and Fermi velocity", "method": {"name": "r²SCAN", "program": "The DFT code and BoltzTraP2 26.3.1", "known_error": "In our tests on 28 metals, its plasma frequencies missed the measured ones by 13% in the median and were mostly too high, most of all in the magnets Fe and FeSn, at 1.7 and 2.6 times the measured."}, "notes": ["The sums over the Fermi surface are at 300 K, without spin–orbit coupling. The plasma frequency is Drude's, unscreened. All electrons are taken to have one mean free path λ, which isn't calculated. Correlations that make electrons heavier are left out.", "These are the figures of the magnetic order that is given, and can change much with that order.", "The remaining notes are on the crystal's structure and ground state.", "r²SCAN can give a metal moments that are too large, or that the real one lacks, and can choose the wrong order."], "caution": "Some of these results are doubtful; see the notes after them.", "values": {"plasma_frequency_eV": 1.0, "rms_fermi_velocity_1e5_m_per_s": 1.75, "resistivity_times_mean_free_path_1e-16_ohm_m2": 106, "lowest_plasma_frequency_eV": 0.63, "highest_plasma_frequency_eV": 1.48, "resistivity_times_mean_free_path_along_best_axis_1e-16_ohm_m2": 61.1, "resistivity_times_mean_free_path_along_worst_axis_1e-16_ohm_m2": 180}, "structure": {"cell": {"a": 10.913, "b": 4.386, "c": 10.382, "beta": 119.67}, "sites": [["Ca", "4i", 0.007, 0, 0.1803], ["Ca", "4i", 0.1851, 0, 0.6063], ["Mn", "4i", 0.2776, 0, 0.1244], ["Si", "4i", 0.3683, 0, 0.9433], ["Si", "4i", 0.4927, 0, 0.6153]], "relaxed_in": "r²SCAN", "starting_structure": "a calculated one from the Alexandria database"}, "ground_state": {"method": "r²SCAN", "program": "dft", "energy_above_hull_meV_per_atom": 50, "magnetic_order": "antiferromagnetic"}, "notes_on_the_results": {"notes": ["The plasma frequency is 1.48 eV along b, 0.66 at 10° from the normal to the ab plane and 0.63 at 10° from a, with a root mean square of 1.00. On their own k-mesh, these sums have 0.27 states per eV and atom at the Fermi level.", "The resistivity times λ is 61.1 × 10⁻¹⁶ Ω m² along b, 153 at 5° from c and 180 at 5° from the normal to the bc plane, with a harmonic mean of 106.", "A check of the slopes at some points suggests that the interpolation makes the plasma frequency about 3% too high.", "In this method it has few carriers, whose number rests on a slight overlap of the bands, so these figures are only rough."]}, "run_times": {"this_property": ["r²SCAN single point with band energies, 57 runs (20 atoms, 288 k-points, spin-polarised): from 62 s (bands at 557 k-points) to 5.5 min (bands at 574 k-points) on 16 vCPUs, summing to 2.6 h.", "BoltzTraP2, band interpolation and Boltzmann transport, 5 runs (20 atoms, 16 bands): from 4 s (64 irreducible k-points) to 57 s (2,784 irreducible k-points) on 4 vCPUs (AMD EPYC), summing to 83 s.", "BoltzTraP2, band interpolation and Boltzmann transport, 2 runs (20 atoms, 16 bands): 2.2 min (7,352 irreducible k-points) and 16 min (16,074 irreducible k-points) on 32 vCPUs.", "Together these used 51 vCPU-hours."]}}